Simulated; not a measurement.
{"formula": "MgTi2Ni3", "space_group": "P4/mmm", "property": "magnetic ground state among collinear orders", "method": {"name": "r²SCAN", "program": "dft", "known_error": "On metals of V to Ni other than oxides and halides in our tests, it told rightly whether a magnet has a net moment or is an antiferromagnet in 82 of 96, made strong magnets' net moments 14% too large on average, and gave moments to 13 of 22 that have no magnetic order. Its competing phases and elements may have used any of our builds. Put on one zero, their energies agreed within 0.13 meV per atom in nine of ten, but about one magnetic run in fifty ended in another state."}, "notes": ["The moments are spins alone, and a site's is that within a sphere whose radius is about 0.4 of its atom's shortest bond.", "A label such as Ni1 counts that element's sites, in the structure's order.", "Plain r²SCAN's moments in the antiferromagnetic metals that we tested were about right where the measured ones are large, but 1 to 2 μB too high where those are about 2 μB or less. Plain r²SCAN also gives moments, small or large, to many metals that have no magnetic order."], "caution": "Some of these results are doubtful; see the notes after them.", "structure": {"cell": {"a": 3.011, "c": 9.154}, "sites": [["Mg", "1a", 0, 0, 0], ["Ti", "2g", 0, 0, 0.3354], ["Ni", "1d", 0.5, 0.5, 0.5], ["Ni", "2h", 0.5, 0.5, 0.1985]], "relaxed_in": "r²SCAN", "starting_structure": "a calculated one from the Alexandria database"}, "values": {"magnetic_order": "antiferromagnetic", "kind_of_order_is_decided_in_this_method": true, "net_moment_μB_per_formula_unit": 0.0, "site_moments_μB": {"Ni1": [0.52, -0.52], "Ni2": [0.07, -0.07]}, "list_of_orders": [{"order": "the ground state's order (spins opposed in all of the Ni1–Ni1 pairs at 3.00 Å and none at 9.17 Å)", "energy_meV_per_magnetic_atom": -15.0}, {"order": "spins opposed in all of the Ni1–Ni1 pairs at 3.00 Å and all at 9.17 Å", "energy_meV_per_magnetic_atom": -11.1}, {"order": "no moments", "energy_meV_per_magnetic_atom": 0}]}, "ground_state": {"method": "r²SCAN", "program": "dft", "energy_above_hull_meV_per_atom": 37}, "notes_on_the_results": {"notes": ["By their coarse meshes of k-points, the list's energies can be several meV off.", "Spins are opposed in all of the Ni1–Ni1 pairs at 3.01 Å and in none at 4.26 Å. The spins form alternating (110) layers, 2.1 Å apart. Only some starts reach its moments, and DFT often gives such a metal moments that the real one lacks, so this one's may not be real.", "This is the lowest state found from nine collinear starts. The list's distances and energies, per magnetic atom, are from rougher runs with fewer k-points, on the structure relaxed from parallel spins. With the two compared states relaxed and with the full k-points, this state lies 15.9 meV per magnetic atom below the state without moments. The atoms that count as magnetic here are 1/3 of the Ni."]}}